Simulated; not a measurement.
{"formula": "Ba6IrO2", "space_group": "C2/m", "property": "relaxed structure and formation energy", "method": {"name": "r²SCAN+rVV10", "program": "dft", "known_error": "On layered crystals in our tests, it missed measured formation enthalpies by 0.08 eV per atom and volumes by 1.9% on average. Its competing phases and elements may have used any of our builds. Put on one zero, their energies agreed within 0.13 meV per atom in nine of ten, but about one magnetic run in fifty ended in another state."}, "notes": ["A learned potential took the relaxation's first steps, and DFT finished it. No distortion of lower symmetry was looked for, except any that an order of spins or orbitals brings, so the crystal may be unstable against one.", "In our tests the cohesive energies of 22 transition metals missed by 0.4 eV per atom on average, and a compound carries its elements' errors in proportion.", "The states at the Fermi level are averaged over about 0.1 eV.", "A label such as Ba1 counts that element's sites, in the structure's order.", "The formation energy is relative to bcc Ba, fcc Ir and O₂ molecules."], "caution": "Some of these results are doubtful; see the notes after them.", "structure": {"cell": {"a": 14.558, "b": 4.392, "c": 12.054, "beta": 95.64}, "sites": [["Ba", "4i", 0.1078, 0, 0.2412], ["Ba", "4i", 0.1766, 0, 0.5875], ["Ba", "4i", 0.3773, 0, 0.0698], ["Ir", "2a", 0, 0, 0], ["O", "4i", 0.2313, 0, 0.396]], "relaxed_in": "r²SCAN+rVV10", "before_relaxation": {"source": "a calculated one from the Alexandria database", "space_group": "C2/m", "cell": {"a": 15.059, "b": 4.482, "c": 12.277, "beta": 96.21}, "sites": [["Ba", "4i", 0.1033, 0, 0.242], ["Ba", "4i", 0.1812, 0, 0.5884], ["Ba", "4i", 0.3789, 0, 0.0669], ["Ir", "2a", 0, 0, 0], ["O", "4i", 0.2294, 0, 0.3955]]}}, "values": {"formation_energy_eV_per_atom": -1.263, "cohesive_energy_eV_per_atom": 4.22, "band_gap_eV": 0.0, "states_at_fermi_level_per_eV_per_atom": 0.44, "unenhanced_sommerfeld_coefficient_mJ_per_K2_per_mol_of_atoms": 1.05, "density_g_per_cm3": 4.54, "volume_Å3_per_atom": 42.61, "magnetic_order": "antiferromagnetic", "kind_of_order_is_decided_in_this_method": true, "net_moment_μB_per_formula_unit": 0.0, "dimensions_of_bonding": 2, "is_polar": false, "nearest_neighbours_Å": {"Ba–O": 2.46, "Ba–Ir": 3.0}, "neighbours": {"Ba1": "1 O at 2.46 Å and 1 Ir at 3.17 Å (O–Ba–Ir 163°)", "Ba2": "3 O (1 at 2.52 and 2 at 2.57 Å) [BaO₃, with angles of 82 and 117°]", "Ba3": "2 Ir at 3.00 Å (94° apart)", "Ir": "6 Ba (4 at 3.00 and 2 at 3.17 Å) [octahedron, angles 86 to 94°]", "O": "4 Ba (1 at 2.46, 1 at 2.52 and 2 at 2.57 Å)"}, "shortest_distances_of_other_pairs_Å": {"Ba–Ba": 3.84}, "energy_above_hull_meV_per_atom": null}, "notes_on_the_results": {"notes": ["The energy above the hull has no value, since the competing phases weren't searched for spins that no one atom holds, which could lower them too. Nor were the elements, so the formation energy may be too low. The crystal's state without spin lies at least 110 meV per atom above the hull, by our list of measured and predicted phases in the same method, and perhaps much more. Another structure of this formula, one from Alexandria in space group C2/c, lies 27 meV per atom below the crystal's state without spin.", "Through its 1 O, Ba1 shares corners with 3 Ba (Ba–O–Ba 113 to 115°). Through its 3 O, Ba2 shares edges with 2 Ba, and corners with 5 Ba (Ba–O–Ba 113 to 117°). That count leaves out Ir.", "The strongest bonds, judged by their lengths, form layers, and the shortest contact between those is Ba–Ba at 4.49 Å.", "The spin density's absolute value adds up to 2.17 μB per formula unit, and the moments within atomic spheres, without their signs, to 0.07. Before it's relaxed, this state lies 13.5 meV per atom below the one without spin. Another pattern of the spins is too close in energy to rank, so the pattern is in doubt, and with it the bands near the Fermi level. DFT often gives a metal weak moments that the real one lacks, so this one's may not be real.", "The lowest ferrimagnetic state lies 3.7 meV per atom above this one, with the full k-points and before either is relaxed.", "Its bands and formation energy have no values with spin–orbit coupling, since the run with it ended with other moments than the run without, which may or may not be the coupling's doing. Those runs have no gap, with the coupling or without it.", "The Ba–Ba contact of 4.49 Å isn't counted as a bond, but is at most 5% longer than the bonds in Ba metal, so the crystal's bonding may well be three-dimensional after all."]}, "run_times": {"relaxation_and_ground_state": ["The learned potential PET-MAD, first guess at the structure, which DFT may not use (9 atoms): 10 s on 4 vCPUs (AMD EPYC).", "r²SCAN+rVV10 single point, 21 runs: from 15 s (9 atoms, 96 k-points, light settings) to 7.0 min (9 atoms, 320 k-points, spin-polarised) on 4 vCPUs, summing to 39 min.", "r²SCAN+rVV10 single point, 3 runs (spin-polarised): from 17 s (9 atoms, 96 k-points, light settings) to 4.4 min (18 atoms, 160 k-points) on 16 vCPUs, summing to 7.7 min.", "r²SCAN+rVV10 relaxation, 4 runs: from 11 s (9 atoms, 225 k-points, 2 steps) to 2.1 min (18 atoms, 54 k-points, spin-polarised, 6 steps) on 16 vCPUs, summing to 4.6 min.", "r²SCAN+rVV10 single point with band energies (18 atoms, 160 k-points, bands at 105 k-points, spin-polarised): 3.2 min on 16 vCPUs (Intel Xeon).", "r²SCAN+rVV10 single point with density of states (18 atoms, 40 k-points, 320-point k-mesh for the density of states, spin-polarised): 3.4 min on 16 vCPUs (Intel Xeon).", "r²SCAN+rVV10+SOC single point with density of states (18 atoms, 40 k-points, 320-point k-mesh for the density of states): 29 min on 16 vCPUs (Intel Xeon).", "Together these used 15 vCPU-hours."]}}